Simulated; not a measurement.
{"title": "2 N (adatoms) → N₂(g), at two adatoms in neighbouring hollows (bare N and bare N) on GaN(0001) with N adatoms, strained by −1.5% in its plane", "sort": "desorption of a group V dimer", "process": "epitaxy on GaN from the vapour, or its doping, pretreatment or contamination", "equation": "2 N (adatoms) → N₂(g)", "surface": "GaN(0001) with N adatoms, strained by −1.5% in its plane: the face that ends in Ga, with one adatom to four top atoms. One is moved from the 2×2 pattern to the hollow beside another, at a cost that isn't counted. It is clean. The site is two adatoms in neighbouring hollows (N and N), which are bare.", "series": [{"series": "desorption of a group V dimer, as the strain changes (reaction: 2 N (adatoms) → N₂(g); crystal: GaN; face: (0001) with N adatoms; cover of the other sites: none; at two adatoms in neighbouring hollows (bare N and bare N))", "what_changes": "the strain", "here": "strained by −1.5% in its plane"}], "method": {"slab": "The slab has 8 atomic layers, and was built, before its strain, at the bulk's r²SCAN+rVV10 lattice constants. Its lowest two layers are held, as is the underside's ending of H on three dangling bonds in four and BF₃ on the fourth. The top's reconstruction and cover were chosen, and weren't tested against others. For this record DFT relaxed all but the 45 held atoms of the slab's 120 (Ga₄₈B₃N₅₁H₉F₉), in a periodic cell of 10.84 by 10.84 Å at 120° (1.02 nm²) that is 27.5 Å high.", "dft": "Plane-wave PAW DFT in our DFT code, with a cutoff of 570 eV (around which the plane waves fade out), a 2×2 mesh of k-points shifted from Γ by 0.5 and 0.5 of a step, Gaussian smearing of 0.02 eV and a dipole correction. Each gas is one molecule in a box, at the same cutoff. Structures were converged on r²SCAN+rVV10's own forces, to 0.03 eV/Å unless a doubt says otherwise, by our optimiser, in which a learned potential only chooses the next point. Each energy is then a single point with a search for lower electronic states, magnetic ones included. The values in HSE06-D3(BJ), rev-vdW-DF2 and RPBE are such single points on r²SCAN+rVV10's structures, and not those methods' own minima or saddles. RPBE has no dispersion term, so can put a state that dispersion binds, as it does a large adsorbed molecule, far too high.", "search": "Paths were searched with the potential PET-MAD (PET-MAD-S 1.6, learned from r²SCAN without spin), with D3(BJ) added. From 1 choice of reacting atoms it relaxed 95 poses with the bonds half made, tried to climb from 1 of them to saddles, and drove the bonds from 10 other starts, and found 4 paths, repeats included. 3 of the lowest paths were then tried in DFT. The record gives one that runs downhill from the gas if there is one, and otherwise the lowest, preferring those without side reactions. Each saddle has a negative curvature in DFT, and was followed down on both sides. A lower path, or another reaction altogether, may exist.", "zero_point_terms": "They are harmonic, from the vibrations of 16 atoms at and around the reacting bonds, with all the others held. Each is for r²SCAN+rVV10's own states, and needn't suit a method whose value is between others."}, "known_errors": ["This sort of step hasn't been checked against measurements. Where 17 of our saddles' energies from the gas were set against experiments, mostly for small molecules on silicon and metals, r²SCAN+rVV10 was off by 0.38 eV on average (70% of their mean size), and too low in 16. On the same structures the error was 0.30 eV (55%) in rev-vdW-DF2, 0.28 eV (51%) in RPBE.", "In 94 random steps of this kind, a second search with two to four times the tries found a path more than 0.1 eV lower, or one with no barrier, in 6, where barriers averaged 1.0 eV. Six slower ones hadn't ended, and neither search can find a mechanism that wasn't among its routes.", "On our structures, mostly of non-metals, VASP's single points repeated 133 of r²SCAN+rVV10's barriers to 0.008 eV on average (1% of their mean size), and 159 reaction energies to 0.012 eV (1%). A finer k-mesh moved such values by under 0.01 eV on average (under 1%), and by 0.17 eV at most.", "Energies are electronic ones, extrapolated to no smearing, with no zero-point, thermal or entropy terms and no spin–orbit coupling. They hold for this slab and coverage, and the slab's size wasn't varied for this case."], "doubts": ["Some of these results are doubtful; see the notes after them."], "reacting_bonds": {"site_and_mechanism": "the two atoms leave together", "bonds_to_form": ["N118–N120"], "bonds_to_break": ["N118–Ga6", "N118–Ga7", "N118–Ga10", "N120–Ga4", "N120–Ga6", "N120–Ga8"]}, "outcome": "Three saddles were found on the path. After that the atoms had to be dragged into the product's bonding, and fell out of it when they were let go, so the path's end is no minimum.", "values": [{"quantity": "barrier", "definition": "The energy of saddle 2 less that of intermediate 1. It's the path's largest rise from a minimum to a later saddle.", "eV": {"r²SCAN+rVV10": 2.84, "HSE06-D3(BJ)": 3.11, "rev-vdW-DF2": 2.74, "RPBE": 2.84}, "agreement": "The slab's 3 methods with dispersion span 0.37 eV, or 13% of r²SCAN+rVV10's value.", "zero_point_term_to_add_eV": {"r²SCAN+rVV10": -0.06}}, {"quantity": "reaction energy", "definition": "The energy of the products apart less that of the surface before the step. It's negative where the step releases energy. The surface after was relaxed from this path's end, and may not be in its lowest form.", "eV": {"r²SCAN+rVV10": 0.06, "HSE06-D3(BJ)": 0.19, "rev-vdW-DF2": -0.03, "RPBE": -0.53}, "agreement": "The slab's 3 methods with dispersion lie on both sides of zero, and span 0.22 eV. RPBE, without dispersion, has the opposite sign to r²SCAN+rVV10.", "zero_point_term_to_add_eV": {"r²SCAN+rVV10": -0.06}}], "rate_constants": {"about": "log₁₀ of rates in s⁻¹ over one saddle at one site, by harmonic transition-state theory. Each takes its method's energies, and r²SCAN+rVV10's quantum vibrations of the atoms that the zero-point terms cover, with those under 50 cm⁻¹ raised to that. The spread is that of the methods with dispersion. It isn't the whole error, since tunnelling, other paths, anharmonic motion and the other atoms' entropy are left out. None is given where a barrier is too low for the theory, or from a molecule that the method binds by under 3kT. They haven't been checked against measurements, and aren't rates of growth or etching.", "tables": [{"of": "From intermediate 1 over saddle 2.", "rates": [{"celsius": 700, "log10_per_second": {"r²SCAN+rVV10": -0.7, "HSE06-D3(BJ)": -2.1, "rev-vdW-DF2": -0.2, "RPBE": -0.7}, "spread_in_decades": 1.9}, {"celsius": 900, "log10_per_second": {"r²SCAN+rVV10": 1.8, "HSE06-D3(BJ)": 0.7, "rev-vdW-DF2": 2.2, "RPBE": 1.8}, "spread_in_decades": 1.5}, {"celsius": 1100, "log10_per_second": {"r²SCAN+rVV10": 3.6, "HSE06-D3(BJ)": 2.6, "rev-vdW-DF2": 4.0, "RPBE": 3.6}, "spread_in_decades": 1.4}]}]}, "notes": ["Where two minima follow each other on the path, the saddle between them wasn't located. They can differ in conformation or in bonding.", "rev-vdW-DF2's values are less sure, since the program warned of saddle 3 (changed order, unconfirmed state).", "RPBE's values are less sure, since the program warned of saddle 3 (unconfirmed state)."], "states": {"about": "All of these are r²SCAN+rVV10's, unless a key names another method. An atom's number is its place in the cell, and a bonded neighbour is any atom within about 1.3 times the sum of the covalent radii, which at a saddle can be a mere contact. Energies count from the surface before the step, with any arriving gas far away. An imaginary wavenumber is from DFT's curvature along a direction that the optimiser's model gave, so its size is a lower limit. Stiff vibrations are the harmonic ones above 1300 cm⁻¹, of the atoms around the reacting bonds alone. Atoms' moments are Hirshfeld's. A slab's gap and edges are those of the whole thin slab at its k-points, surface states and underside included, so they aren't the material's own. Those points omit Γ, so they can overstate even the slab's gap, and serve only to compare states. Where a molecule has no bound empty level, its LUMO is a state of its box. The dipole is the whole cell's, and is positive where its positive end is on top.", "in_order": [{"state": "the surface before the step", "is": "a minimum", "energy_eV": 0.0, "lengths_Å": {"N118–N120": 3.33, "N118–Ga6": 2.0, "N118–Ga7": 1.92, "N118–Ga10": 1.95, "N120–Ga4": 1.91, "N120–Ga6": 2.0, "N120–Ga8": 1.95}, "bonded_neighbours_Å": {"Ga4": "N120 1.91, N16 1.94, N18 1.99, N14 2.09", "Ga6": "N120 2.00, N118 2.00, N20 2.02, N16 2.26, N17 2.34", "Ga7": "N118 1.92, N17 1.92, N22 1.99, N19 2.06", "Ga8": "N20 1.92, N120 1.95, N21 1.96, N18 1.97", "Ga10": "N20 1.91, N118 1.95, N22 1.96, N24 2.03", "N118": "Ga7 1.92, Ga10 1.95, Ga6 2.00", "N120": "Ga4 1.91, Ga8 1.95, Ga6 2.00"}, "bader_charges_e": {"Ga4": 1.58, "Ga6": 1.61, "Ga7": 1.59, "Ga8": 1.59, "Ga10": 1.59, "N118": -1.46, "N120": -1.47}, "gap_eV": {"r²SCAN+rVV10": 0.9, "HSE06-D3(BJ)": 1.72}, "band_edges_from_the_vacuum_eV": {"r²SCAN+rVV10": {"highest_filled": -5.48, "lowest_empty": -4.59}, "HSE06-D3(BJ)": {"highest_filled": -5.95, "lowest_empty": -4.23}}, "dipole_e_Å": 0.61}, {"state": "the path's start", "is": "a minimum", "energy_eV": 0.0, "lengths_Å": {"N118–N120": 3.33, "N118–Ga6": 2.0, "N118–Ga7": 1.92, "N118–Ga10": 1.95, "N120–Ga4": 1.91, "N120–Ga6": 2.0, "N120–Ga8": 1.95}}, {"state": "saddle 1", "is": "a saddle", "energy_eV": 0.48, "lengths_Å": {"N118–N120": 3.74, "N118–Ga6": 1.99, "N118–Ga7": 1.94, "N118–Ga10": 1.95, "N120–Ga4": 1.9, "N120–Ga6": 2.81, "N120–Ga8": 1.92}, "angles_deg": {"Ga6–N118–N120": 47, "Ga7–N118–N120": 140, "Ga10–N118–N120": 84, "Ga4–N120–N118": 108, "Ga6–N120–N118": 31, "Ga8–N120–N118": 78}, "imaginary_wavenumber_per_cm": 167, "bonded_neighbours_Å": {"Ga4": "N120 1.90, N18 1.98, N16 1.99, N14 2.08", "Ga6": "N20 1.96, N118 1.99, N16 2.06, N17 2.08", "Ga7": "N118 1.94, N17 1.94, N22 1.98, N19 2.04", "Ga8": "N120 1.92, N20 1.94, N21 1.96, N18 1.98", "Ga10": "N20 1.93, N118 1.95, N22 1.97, N24 2.04", "N118": "Ga7 1.94, Ga10 1.95, Ga6 1.99", "N120": "Ga4 1.90, Ga8 1.92"}, "bader_charges_e": {"Ga4": 1.55, "Ga6": 1.6, "Ga7": 1.59, "Ga8": 1.57, "Ga10": 1.59, "N118": -1.44, "N120": -1.34}, "gap_eV": {"r²SCAN+rVV10": 0.77, "HSE06-D3(BJ)": 1.43}, "dipole_e_Å": 0.49}, {"state": "intermediate 1", "is": "a minimum", "energy_eV": -0.42, "lengths_Å": {"N118–N120": 4.75, "N118–Ga6": 1.97, "N118–Ga7": 1.96, "N118–Ga10": 1.96, "N120–Ga4": 2.02, "N120–Ga6": 3.9, "N120–Ga8": 2.06}, "bonded_neighbours_Å": {"Ga4": "N18 1.94, N16 2.01, N120 2.02, N14 2.04", "Ga6": "N20 1.96, N118 1.97, N17 1.98, N16 2.03", "Ga7": "N17 1.96, N118 1.96, N22 1.99, N19 2.02", "Ga8": "N21 1.94, N20 1.94, N18 1.95, N120 2.06", "Ga10": "N20 1.94, N118 1.96, N22 1.97, N24 2.05", "N118": "Ga10 1.96, Ga7 1.96, Ga6 1.97", "N120": "Ga4 2.02, Ga5 2.02, Ga8 2.06"}, "bader_charges_e": {"Ga4": 1.54, "Ga6": 1.59, "Ga7": 1.59, "Ga8": 1.55, "Ga10": 1.59, "N118": -1.45, "N120": -1.34}, "gap_eV": {"r²SCAN+rVV10": 0.83, "HSE06-D3(BJ)": 1.67}, "dipole_e_Å": 0.61, "other_bonds_since_the_reactants": "Ga5–N120 formed"}, {"state": "saddle 2", "is": "a saddle", "energy_eV": 2.42, "lengths_Å": {"N118–N120": 2.16, "N118–Ga6": 1.93, "N118–Ga7": 3.21, "N118–Ga10": 2.04, "N120–Ga4": 2.08, "N120–Ga6": 2.46, "N120–Ga8": 1.92}, "angles_deg": {"Ga6–N118–N120": 74, "Ga7–N118–N120": 144, "Ga10–N118–N120": 106, "Ga4–N120–N118": 124, "Ga6–N120–N118": 49, "Ga8–N120–N118": 95}, "imaginary_wavenumber_per_cm": 393, "bonded_neighbours_Å": {"Ga4": "N18 1.92, N16 1.94, N120 2.08, N14 2.18", "Ga6": "N118 1.93, N20 1.96, N16 1.99, N17 2.00, N120 2.46", "Ga7": "N19 1.96, N17 1.96, N22 1.98", "Ga8": "N21 1.91, N120 1.92, N20 1.93, N18 1.96", "Ga10": "N20 1.92, N22 1.99, N118 2.04, N24 2.05", "N118": "Ga6 1.93, Ga10 2.04", "N120": "Ga8 1.92, Ga4 2.08, Ga6 2.46"}, "bader_charges_e": {"Ga4": 1.54, "Ga6": 1.63, "Ga7": 1.17, "Ga8": 1.61, "Ga10": 1.55, "N118": -0.97, "N120": -1.05}, "moments_muB": {"cell": 0.0, "Ga5": -0.46, "Ga7": 0.45, "N120": 0.36, "N118": -0.34}, "gap_eV": {"r²SCAN+rVV10": 0.89, "HSE06-D3(BJ)": 1.41}, "dipole_e_Å": 0.55}, {"state": "intermediate 2", "is": "a minimum", "energy_eV": -0.17, "lengths_Å": {"N118–N120": 1.16, "N118–Ga6": 2.2, "N118–Ga7": 4.29, "N118–Ga10": 3.45, "N120–Ga4": 3.26, "N120–Ga6": 2.89, "N120–Ga8": 2.2}}, {"state": "intermediate 3", "is": "a minimum", "energy_eV": -0.14, "lengths_Å": {"N118–N120": 1.16, "N118–Ga6": 2.2, "N118–Ga7": 4.25, "N118–Ga10": 3.42, "N120–Ga4": 3.25, "N120–Ga6": 2.88, "N120–Ga8": 2.2}}, {"state": "saddle 3", "is": "a saddle", "energy_eV": -0.09, "lengths_Å": {"N118–N120": 1.13, "N118–Ga6": 2.59, "N118–Ga7": 4.64, "N118–Ga10": 3.55, "N120–Ga4": 3.38, "N120–Ga6": 3.14, "N120–Ga8": 2.17}, "angles_deg": {"Ga6–N118–N120": 108, "Ga7–N118–N120": 116, "Ga10–N118–N120": 74, "Ga4–N120–N118": 76, "Ga6–N120–N118": 52, "Ga8–N120–N118": 120}, "imaginary_wavenumber_per_cm": 60, "stiff_vibrations_per_cm": [1973], "bonded_neighbours_Å": {"Ga4": "N14 1.96, N18 1.97, N16 1.98", "Ga6": "N20 1.92, N16 1.93, N17 1.94", "Ga7": "N19 1.97, N22 1.97, N17 1.98", "Ga8": "N21 1.86, N18 1.89, N20 1.89, N120 2.17", "Ga10": "N22 1.96, N24 1.96, N20 1.98", "N118": "N120 1.13", "N120": "N118 1.13, Ga8 2.17"}, "bader_charges_e": {"Ga4": 1.12, "Ga6": 1.41, "Ga7": 1.12, "Ga8": 1.65, "Ga10": 1.12, "N118": -0.13, "N120": -0.27}, "moments_muB": {"cell": -2.0, "Ga4": -0.54, "Ga5": -0.5, "Ga10": -0.48, "Ga7": 0.46}, "gap_eV": {"r²SCAN+rVV10": 0.91, "HSE06-D3(BJ)": 1.33}, "dipole_e_Å": 0.79}, {"state": "intermediate 4", "is": "a minimum", "energy_eV": -0.34, "lengths_Å": {"N118–N120": 1.09, "N118–Ga6": 4.56, "N118–Ga7": 6.08, "N118–Ga10": 4.3, "N120–Ga4": 3.82, "N120–Ga6": 3.81, "N120–Ga8": 2.36}}, {"state": "the path's end", "is": "no minimum, but the point to which the atoms were dragged", "energy_eV": -0.09, "lengths_Å": {"N118–N120": 1.09, "N118–Ga6": 5.51, "N118–Ga7": 6.78, "N118–Ga10": 5.29, "N120–Ga4": 4.65, "N120–Ga6": 4.66, "N120–Ga8": 3.72}}, {"state": "the surface after the step", "is": "a minimum", "bonded_neighbours_Å": {"Ga4": "N16 1.97, N18 1.97, N14 1.98", "Ga6": "N16 1.97, N20 1.97, N17 1.98", "Ga7": "N17 1.96, N22 1.97, N19 1.97", "Ga8": "N21 1.83, N18 1.86, N20 1.86", "Ga10": "N24 1.97, N22 1.97, N20 1.98"}, "bader_charges_e": {"Ga4": 1.11, "Ga6": 1.11, "Ga7": 1.13, "Ga8": 1.58, "Ga10": 1.1}, "moments_muB": {"cell": 0.0, "Ga2": 0.49, "Ga4": 0.49, "Ga6": -0.49, "Ga10": -0.49}, "gap_eV": {"r²SCAN+rVV10": 1.07, "HSE06-D3(BJ)": 1.46}, "band_edges_from_the_vacuum_eV": {"r²SCAN+rVV10": {"highest_filled": -5.12, "lowest_empty": -4.05}, "HSE06-D3(BJ)": {"highest_filled": -5.22, "lowest_empty": -3.76}}, "dipole_e_Å": 0.77}, {"state": "the leaving gas", "is": "a molecule of N₂", "lengths_Å": {"N118–N120": 1.09}, "stiff_vibrations_per_cm": [2429], "bonded_neighbours_Å": {"N118": "N120 1.09", "N120": "N118 1.09"}, "bader_charges_e": {"N118": 0.0, "N120": 0.0}, "homo_lumo_gap_eV": {"r²SCAN+rVV10": 9.16, "HSE06-D3(BJ)": 10.84}}]}, "structures": {"about": "Positions in Å of the reacting groups and the atoms that hold them, with the vacuum along +z. The slab is periodic in its plane, so two bonded atoms may be printed a cell apart. The minima and saddles are r²SCAN+rVV10's.", "the path's start": "Ga4 6.13 1.82 16.64; Ga6 3.79 3.40 16.98; Ga7 1.19 4.75 16.63; Ga8 6.25 4.51 16.50; Ga10 3.53 6.08 16.59; N14 7.18 0.13 16.00; N16 4.35 1.47 15.95; N17 1.81 3.15 15.77; N18 7.32 3.08 15.67; N19 -0.80 4.82 16.11; N20 4.54 4.74 15.67; N21 7.19 6.08 15.82; N22 1.83 6.37 15.68; N24 4.57 7.75 16.10; N118 2.69 4.83 17.83; N120 5.60 3.22 17.82", "saddle 1": "Ga4 6.25 1.84 16.67; Ga6 3.62 3.31 16.72; Ga7 1.15 4.73 16.63; Ga8 6.33 4.48 16.52; Ga10 3.56 6.03 16.60; N14 7.19 0.12 15.98; N16 4.39 1.53 16.03; N17 1.80 3.13 15.74; N18 7.30 3.07 15.53; N19 -0.82 4.79 16.12; N20 4.59 4.67 15.69; N21 7.20 6.09 15.81; N22 1.83 6.34 15.71; N24 4.57 7.73 16.11; N118 2.71 4.72 17.79; N120 6.14 3.23 17.96", "saddle 2": "Ga4 6.14 1.92 16.67; Ga6 3.66 3.27 16.55; Ga7 0.89 4.72 16.66; Ga8 6.27 4.59 16.38; Ga10 3.72 5.94 16.65; N14 7.19 0.12 16.04; N16 4.37 1.50 15.97; N17 1.80 3.20 15.82; N18 7.31 3.08 15.67; N19 -0.94 4.80 15.95; N20 4.56 4.65 15.50; N21 7.17 6.15 15.75; N22 1.90 6.25 15.90; N24 4.58 7.73 16.11; N118 3.76 4.47 18.05; N120 5.70 3.55 17.89", "saddle 3": "Ga4 6.32 1.50 16.64; Ga6 3.63 3.11 16.51; Ga7 0.89 4.75 16.65; Ga8 6.29 4.67 16.30; Ga10 3.64 6.28 16.61; N14 7.31 0.01 15.82; N16 4.46 1.46 15.95; N17 1.80 3.18 15.86; N18 7.19 3.08 15.84; N19 -0.96 4.78 15.97; N20 4.47 4.68 15.79; N21 7.19 6.18 15.71; N22 1.85 6.24 15.79; N24 4.64 7.82 15.92; N118 4.92 3.70 18.67; N120 5.81 4.35 18.39", "the surface after the step": "Ga4 6.28 1.55 16.65; Ga6 3.60 3.07 16.65; Ga7 0.90 4.73 16.63; Ga8 6.29 4.66 16.11; Ga10 3.65 6.29 16.65; N14 7.29 0.04 15.86; N16 4.46 1.45 15.92; N17 1.80 3.19 15.82; N18 7.21 3.07 15.82; N19 -0.95 4.78 15.97; N20 4.46 4.66 15.86; N21 7.20 6.20 15.69; N22 1.86 6.24 15.81; N24 4.64 7.82 15.92"}, "notes_on_the_results": {"doubts": ["A lower electronic state turned up at intermediate 2, and was relaxed there. The path itself was followed in a higher one.", "The total spin changes between saddle 2 and intermediate 2. The crossing between the spin states wasn't calculated, and may lie higher or slow the step.", "The total spin changes between saddle 3 and intermediate 4. The crossing between the spin states wasn't calculated, and may lie higher or slow the step.", "The barrier counts from intermediate 1, in which a bond has already changed, and which lies 0.42 eV below the surface from which the reaction energy counts.", "The program warned of the electronic state or energy of saddle 2 (unconfirmed state).", "The program warned of the electronic state or energy of intermediate 2 (unconfirmed state).", "The single point of intermediate 3 has a force of 0.27 eV/Å, where the run that made its structure had 0.02.", "The program warned of the electronic state or energy of intermediate 3 (changed order, unconfirmed state).", "The single point of saddle 3 has a force of 0.23 eV/Å, where the run that made its structure had 0.01.", "The program warned of the electronic state or energy of saddle 3 (changed order, unconfirmed state).", "The program warned of the electronic state or energy of the path's end (unconfirmed state)."]}, "run_times": ["relaxations with the learned potential PET-MAD and D3(BJ) (120 atoms): 71 s on 8 vCPUs (AMD EPYC).", "search for the step's paths with the learned potential PET-MAD and D3(BJ) (120 atoms): 3,311 s on 16 vCPUs (AMD EPYC).", "r²SCAN+rVV10 relaxation in our DFT code, with the learned potential PET-MAD choosing the steps, 3 runs (118 to 120 atoms): 111 to 979 s each on 16 vCPUs (AMD EPYC, Intel Xeon).", "r²SCAN+rVV10 single point in our DFT code, with a search for lower electronic states, 13 runs (118 to 120 atoms): 322 to 1,859 s each on 16 vCPUs (AMD EPYC, Intel Xeon, Intel Xeon 6975P-C).", "r²SCAN+rVV10 search for saddles and their ends in our DFT code, with the learned potential PET-MAD choosing the steps (120 atoms): 32,788 s on 16 vCPUs (Intel Xeon).", "r²SCAN+rVV10 relaxation of a molecule in our DFT code, with the learned potential PET-MAD choosing the steps (2 atoms): 13 s on 8 vCPUs (AMD EPYC).", "r²SCAN+rVV10 single point of a molecule in our DFT code, with a search for lower electronic states (2 atoms): 14 s on 8 vCPUs (AMD EPYC).", "rev-vdW-DF2 single point of a molecule in our DFT code, with a search for lower electronic states (2 atoms): 15 s on 8 vCPUs (Intel Xeon).", "RPBE single point of a molecule in our DFT code, with a search for lower electronic states (2 atoms): 8 s on 8 vCPUs (Intel Xeon).", "HSE06-D3(BJ) single point of a molecule in our DFT code, with a search for lower electronic states (2 atoms): 14 s on 8 vCPUs (Intel Xeon).", "rev-vdW-DF2 single point in our DFT code, with a search for lower electronic states (120 atoms): 235 s on 16 vCPUs (AMD EPYC).", "RPBE single point in our DFT code, with a search for lower electronic states (120 atoms): 156 s on 16 vCPUs (AMD EPYC).", "HSE06-D3(BJ) single point in our DFT code, with a search for lower electronic states (120 atoms): 37 s on one H100.", "rev-vdW-DF2 single points on 5 structures in our DFT code, with a search for lower electronic states (120 atoms): 2,694 s on 16 vCPUs (AMD EPYC).", "RPBE single points on 5 structures in our DFT code, with a search for lower electronic states (120 atoms): 3,343 s on 16 vCPUs (Intel Xeon).", "HSE06-D3(BJ) single points on 5 structures in our DFT code, with a search for lower electronic states (120 atoms): 162 s on one H100.", "r²SCAN+rVV10 force constants by finite differences in our DFT code, 6 runs (118 to 120 atoms): 1,300 to 8,409 s each on 16 vCPUs (AMD EPYC, Intel Xeon).", "r²SCAN+rVV10 force constants by finite differences in our DFT code (2 atoms): 37 s on 8 vCPUs (Intel Xeon)."]}